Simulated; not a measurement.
{"formula": "ScAlO3", "space_group": "Pnma", "property": "relaxed structure and ground state", "method": {"name": "revPBE", "program": "dft", "in_general": "The crystal is relaxed with density functional theory in a plane-wave PAW code, using revPBE, a GGA functional, with spin. DFT starts from a learned potential's guess (PET-MAD or PET-OMat) where that lies near the starting structure, and from the starting structure too where the guess goes far. A few collinear magnetic orders are tried wherever a moment survives, and the relaxation keeps the starting symmetry unless such an order lowers it. All this is at 0 K, for perfectly ordered crystals, without zero-point energy, spin–orbit coupling, a Hubbard U or long-range dispersion forces."}, "structure": {"cell": {"a": 5.281, "b": 7.364, "c": 4.997}, "sites": [["Sc", "4c", 0.067, 0.25, 0.4775], ["Al", "4a", 0, 0, 0], ["O", "4c", 0.4529, 0.25, 0.6238], ["O", "8d", 0.1953, 0.5635, 0.693]], "relaxed_in": "revPBE", "starting_structure": "a measured one from the Crystallography Open Database", "before_relaxation": {"space_group": "Pnma", "cell": {"a": 5.231, "b": 7.2, "c": 4.936}, "sites": [["Sc", "4c", 0.0701, 0.25, 0.4794], ["Al", "4a", 0, 0, 0], ["O", "4c", 0.455, 0.25, 0.6201], ["O", "8d", 0.1941, 0.5611, 0.6909]]}}, "values": {"volume_Å3_per_atom": 9.72, "density_g_per_cm3": 4.1, "formation_energy_eV_per_atom": -3.052, "band_gap_eV": 4.65, "least_direct_gap_eV": 4.74, "magnetic_order": "none"}, "measured": ["Measured at 293 K: a = 5.231 Å, b = 7.200 Å and c = 4.936 Å (Yamanaka et al., Journal of Mineralogical and Petrological Sciences 95, 182, 2000; COD 1544886). The relaxed volume is 4.5% larger. In the measured cell, the relaxed fractional coordinates put every atom within 0.03 Å of its measured place."], "notes_on_the_results": {"notes": ["Relaxed ScAlO₃: space group Pnma, 20 atoms in the primitive cell, 9.72 Å³ per atom, 4.10 g/cm³", "Neighbours: Sc has 8 O (6 at 2.08 to 2.34 and 2 at 2.64 Å) [1 more O at 3.06 Å]. Al has 6 O (2 at 1.91, 2 at 1.93 and 2 at 1.96 Å) [AlO₆ octahedron]. O1 has 2 Al at 1.96 Å and 2 Sc at 2.08 and 2.17 Å. O2 has 2 Al at 1.91 and 1.93 Å (142° apart) and 3 Sc (1 at 2.13, 1 at 2.34 and 1 at 2.64 Å). The shortest Sc–Al distance is 2.94 Å, Sc–Sc 3.48 Å and Al–Al 3.64 Å.", "Formation energy: −3.052 eV per atom, from hcp Sc (space group P6_3/mmc, ferromagnetic in revPBE, unlike the real metal), fcc Al (space group Fm-3m) and O₂ molecules.", "Magnetism: no moments survive from a start with parallel spins.", "Band gap (revPBE): 4.65 eV, indirect, from Γ to a point near k = (0, 0, 0.43). The least direct gap is 4.74 eV, at Γ. Here k is in the reciprocal axes of the conventional cell."]}, "run_times": {"this_calculation": ["revPBE single point, 2 runs (20 atoms): 6 s (200 k-points) and 12 s (72 k-points, spin-polarised) on 4 vCPUs (AMD EPYC).", "revPBE relaxation (20 atoms, 72 k-points, 8 steps): 27 s on 4 vCPUs (AMD EPYC).", "revPBE single point with band energies (20 atoms, 75 k-points, bands at 91 k-points): 4 s on 16 vCPUs (AMD EPYC).", "revPBE single point with band energies (20 atoms, 75 k-points, bands at 17 k-points): 5 s on 4 vCPUs (AMD EPYC).", "Together these used 4.4 vCPU-minutes."]}}